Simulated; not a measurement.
{"formula": "V4WMn3", "space_group": "P4/mmm", "property": "plasma frequency and Fermi velocity", "method": {"name": "r²SCAN", "program": "The DFT code and BoltzTraP2 26.3.1", "known_error": "In our tests on 28 metals, its plasma frequencies missed the measured ones by 13% in the median and were mostly too high, most of all in the magnets Fe and FeSn, at 1.7 and 2.6 times the measured."}, "notes": ["BoltzTraP2 interpolated the bands from 1656 irreducible k-points. The sums over the Fermi surface are at 300 K, without spin–orbit coupling. The plasma frequency is Drude's, unscreened. All electrons are taken to have one mean free path λ, which isn't calculated. Correlations that make electrons heavier are left out.", "These are the figures of the magnetic order that is given, and can change much with that order.", "The remaining notes are on the crystal's structure and ground state.", "r²SCAN can give a metal moments that are too large, or that the real one lacks, and can choose the wrong order.", "r²SCAN's large moments on V made several metals' volumes over 5% too large in our tests."], "values": {"plasma_frequency_eV": 3.41, "rms_fermi_velocity_1e5_m_per_s": 3.78, "resistivity_times_mean_free_path_1e-16_ohm_m2": 18.1, "lowest_plasma_frequency_eV": 0.69, "highest_plasma_frequency_eV": 4.15, "resistivity_times_mean_free_path_along_best_axis_1e-16_ohm_m2": 12.4, "resistivity_times_mean_free_path_along_worst_axis_1e-16_ohm_m2": 263}, "structure": {"cell": {"a": 3.01, "c": 11.98}, "sites": [["V", "2g", 0, 0, 0.1286], ["V", "2g", 0, 0, 0.3761], ["W", "1c", 0.5, 0.5, 0], ["Mn", "1d", 0.5, 0.5, 0.5], ["Mn", "2h", 0.5, 0.5, 0.2552]], "relaxed_in": "r²SCAN", "starting_structure": "a calculated one from the Alexandria database"}, "ground_state": {"method": "r²SCAN", "program": "dft", "energy_above_hull_meV_per_atom": 23, "magnetic_order": "antiferromagnetic"}, "notes_on_the_results": {"notes": ["The plasma frequency is 4.15 eV in the ab plane and 0.69 along c, with a root mean square of 3.41. On their own k-mesh, these sums have 0.42 states per eV and atom at the Fermi level.", "The resistivity times λ is 12.4 × 10⁻¹⁶ Ω m² in the ab plane and 263 along c, with a harmonic mean of 18.1."]}, "run_times": {"this_property": ["r²SCAN single point with band energies, 13 runs (16 atoms, 512 k-points, spin-polarised): from 27 s (bands at 120 k-points) to 1.9 min (bands at 340 k-points) on 16 vCPUs, summing to 15 min.", "BoltzTraP2, band interpolation and Boltzmann transport, 5 runs (16 atoms, 28 bands): from 8 s (55 irreducible k-points) to 29 s (1,656 irreducible k-points) on 4 vCPUs (Intel Xeon), summing to 69 s.", "Together these used 4.0 vCPU-hours."]}}